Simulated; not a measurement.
{"formula": "Ba8CuN2", "space_group": "C2/m", "property": "electric field gradients and quadrupole couplings", "method": {"name": "r²SCAN+rVV10", "program": "dft", "known_error": "In our tests on 74 crystals, none a known magnet or with a U, 83 quadrupole couplings lay typically 10% from the measured ones, but small ones can be far off, and in four salts with nearly degenerate d orbitals Fe's Mössbauer splittings were mostly 1.6 to 3 times too large."}, "notes": ["The gradients are for atoms at rest. Vzz is the tensor's principal value of largest size. A coupling is the size of eQVzz/h, for the isotope's tabulated quadrupole moment Q (Stone, IAEA, INDC(NDS)-0833, 2021). A site's number counts its element's sites in the structure's order.", "The gradients are those of the magnetic state, whose order, uneven filling of the orbitals or slight distortion can give a site a gradient or an asymmetry that the structure's symmetry forbids. Where it makes a site's atoms differ, the largest is given. An NQR line leaves out the hyperfine field of that order, which would split it.", "The remaining notes are on the crystal's structure and ground state.", "r²SCAN+rVV10 can give a metal moments that are too large, or that the real one lacks, and can choose the wrong order."], "caution": "Some of these results are doubtful; see the notes after them.", "structure": {"cell": {"a": 14.382, "b": 10.768, "c": 7.206, "beta": 90.02}, "sites": [["Ba", "4i", 0.1784, 0, 0.2972], ["Ba", "4i", 0.3607, 0, 0.7404], ["Ba", "8j", 0.1153, 0.1909, 0.7545], ["Cu", "2a", 0, 0, 0], ["N", "4i", 0.1964, 0, 0.6413]], "relaxed_in": "r²SCAN+rVV10", "starting_structure": "a calculated one from the Alexandria database"}, "values": {"sites": {"Ba1": {"Vzz_1e21_V_per_m2": -17.4, "asymmetry": 0.11, "isotope": "137Ba", "quadrupole_coupling_size_MHz": 99.2, "highest_NQR_line_MHz": 49.7}, "Ba2": {"Vzz_1e21_V_per_m2": -17.1, "asymmetry": 0.04, "isotope": "137Ba", "quadrupole_coupling_size_MHz": 97.5, "highest_NQR_line_MHz": 48.8}, "Ba3": {"Vzz_1e21_V_per_m2": -15.4, "asymmetry": 0.14, "isotope": "137Ba", "quadrupole_coupling_size_MHz": 88.1, "highest_NQR_line_MHz": 44.2}, "Cu": {"Vzz_1e21_V_per_m2": 3.71, "asymmetry": 0.7, "Vzz_axis": "at 43° to its shortest bond (to Ba)", "isotope": "63Cu", "quadrupole_coupling_size_MHz": 19.7, "highest_NQR_line_MHz": 10.6}, "N": {"Vzz_1e21_V_per_m2": -0.5, "asymmetry": 0.97, "isotope": "14N", "quadrupole_coupling_size_MHz": 0.249, "highest_NQR_line_MHz": 0.247}}}, "ground_state": {"method": "r²SCAN+rVV10", "program": "dft", "energy_above_hull_meV_per_atom": 65, "magnetic_order": "ferromagnetic", "kind_of_order_is_decided_in_this_method": false}, "notes_on_the_results": {"notes": ["By Löwdin's projections, Cu's d orbitals hold 9.80 electrons, and dxy + dx²−y² − (dxz + dyz)/2 − dz² is 0.00, with z along the axis of Vzz. These counts move charge from anions to cations, so they compare only between sites with like neighbours, and to about 0.03 electron. A positive imbalance makes Vzz more positive, but uneven p orbitals, which aren't counted, often outweigh it.", "At Ba1, Ba2, Ba3 and N, a coarser mesh of k-points may change the gradient by up to a quarter, or by 0.04 × 10²¹ V/m² where it is small.", "Where the asymmetry is near 1, Vzz's sign and axis say little.", "The remaining notes are on the crystal's structure and ground state.", "The magnetic order is undecided, since no order with opposed spins was tried."]}, "run_times": {"this_property": ["r²SCAN+rVV10 single point with electric field gradients, 2 runs (11 atoms, spin-polarised): 8.9 min (180 k-points) and 49 min (360 k-points) on 16 vCPUs (AMD EPYC).", "r²SCAN+rVV10 single point (11 atoms, 180 k-points, spin-polarised): 15 min on 16 vCPUs (AMD EPYC).", "Together these used 20 vCPU-hours."]}}